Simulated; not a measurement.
{"formula": "Ti3Mo3B4", "space_group": "Amm2", "property": "optical response and colour of a metal", "method": {"name": "r²SCAN", "program": "dft", "known_error": "In our tests on 21 metals, its reflectance near 633 nm missed the measured one by 4 percentage points in the median, but by 19 to 28 in copper, TiN and AuAl₂, and in an earlier test by 38 in VN."}, "notes": ["The spectrum is that of independent particles, without local fields or spin–orbit coupling. The free electrons' damping isn't calculated, but taken as 0.1 eV. The transitions between bands are smeared by 0.1 eV, and their lifetimes, which would smooth peaks and dips, are left out.", "A reflectance is a flat surface's at normal incidence, and the colour is that of its mirror reflection in daylight. They and ε are means over polarisations. The film is free-standing and has that mean ε, and the sunlight is AM1.5G. The sphere is far smaller than the wavelength, and a value for a range is a mean over photon energy.", "The lowest plasmon is taken as the first energy at which ε₁ rises through zero with an ε₂ under 2, or under 5 if that zero is sharp. The strongest peak of energy loss can lie far higher. Over 8 eV ε₁ often grazes zero, so the plasmon can be many eV wide, and another zero could have counted. Its energy hasn't been tested against measurement."], "values": {"unscreened_plasma_energy_of_free_electrons_eV": 3.86, "least_unscreened_plasma_energy_over_polarisations_eV": 2.98, "polarisation_of_plasmon_and_onset": "along a", "lowest_plasmon_eV": 22.7, "interband_onset_eV": null, "reflectance_percent": {"450 nm": 51, "550 nm": 55, "633 nm": 55, "650 nm": 55}, "permittivity_at_633_nm": {"ε1": 7.9, "ε2": 28}, "interband_ε2": {"0.5 eV": 49, "0.75 eV": 26, "1 eV": 28, "1.25 eV": 32, "1.5 eV": 27, "2 eV": 28, "3 eV": 19, "5 eV": 13}, "colour_CIELAB": {"L*": 79, "a*": 0, "b*": 3, "C*": 3}, "sunlight_absorbed_by_an_opaque_piece_percent": 44, "daylight_through_a_10_nm_film_percent": 17, "width_of_hyperbolic_range_eV": 0.0, "absorption_of_a_small_sphere_in_water_um2_per_um3": {"400 to 700 nm": 11, "700 to 1350 nm": 4.1}, "mean_interband_ε2_from_800_to_2500_nm": 31}, "structure": {"cell": {"a": 3.154, "b": 8.426, "c": 8.498}, "sites": [["Ti", "2a", 0, 0, 0], ["Ti", "4e", 0.5, 0.2498, 0.076], ["Mo", "2a", 0, 0, 0.6462], ["Mo", "4d", 0, 0.1767, 0.3261], ["B", "2b", 0.5, 0, 0.2169], ["B", "2b", 0.5, 0, 0.4339], ["B", "4e", 0.5, 0.1083, 0.8248]], "relaxed_in": "r²SCAN", "starting_structure": "a calculated one from the Materials Project"}, "ground_state": {"method": "r²SCAN", "program": "dft", "energy_above_hull_meV_per_atom": 17, "magnetic_order": "none"}, "notes_on_the_results": {"notes": ["The free electrons' plasma energy is 3.86 eV (5.1 along a, 3.0 along b and 3.0 along c). The plasmon is given for light polarised along a, where the crystal conducts best. That polarisation's ε₁ first rises through zero at 1.02 eV, but with an ε₂ of 21 that is too damped to count as a plasmon. The lowest zero that is sharp, or has little loss, is the plasmon at 22.70 eV.", "Up to 8 eV, the mean ε₂ of the transitions between bands has a local peak of 33 at 1.2 eV. For light polarised along a, the ε₂ of the transitions between bands is already over 1 at 0.3 eV, the lowest energy that is looked at, so no onset is given. A clear window, in which it stays under 1 just above the plasmon, is looked for only where the plasmon lies under 5 eV.", "At 633 nm, depending on the polarisation, it reflects 49% along a, 59% along b and 58% along c, a contrast of 10 points.", "The absorption of a small sphere of it in water has no strong, clear peak between 0.5 and 5 eV, but rises to 40 μm² per μm³ by 5 eV. The sphere's plasmon needs ε₁ near −3.5 and a small ε₂.", "From 4.29 eV to 5.38 eV, ε₁ is negative for one polarisation and positive for another, and that is the widest of several such stretches. But to count as hyperbolic it has to be larger in size than ε₂ in both, and no such range is 0.05 eV wide. Within that stretch it comes nearest at 5.16 eV, where ε is 2.7 + 14i along a, −2.1 + 13i along b and −2.2 + 11i along c."]}, "run_times": {"this_property": ["r²SCAN single point with independent-particle optics (10 atoms, 512 k-points, 114 bands, k·p interpolation between the k-points): 2.0 min on 4 vCPUs (AMD EPYC)."]}}